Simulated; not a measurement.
{"formula": "TaCo2", "space_group": "Fd-3m", "property": "relaxed structure and ground state", "method": {"name": "rVV10", "program": "VASP 6.6.1", "in_general": "The crystal is relaxed with density functional theory in VASP, a plane-wave PAW code, using rVV10, a nonlocal van der Waals functional, with spin. DFT starts from a learned potential's guess (PET-MAD or PET-OMat) where that lies near the starting structure, and from the starting structure too where the guess goes far. A few collinear magnetic orders are tried wherever a moment survives, and the relaxation keeps the starting symmetry unless such an order lowers it. All this is at 0 K, for perfectly ordered crystals, without zero-point energy, spin–orbit coupling or a Hubbard U. VASP gives the energies, forces and stresses, and our own optimiser moves the atoms and the cell, with the stress corrected for the finite cutoff.", "caveats": ["This functional's exchange is a GGA's, which makes a magnetic insulator's gap far too narrow, or closes it. In our test rev-vdW-DF2 gave NiCl₂ 1.0 eV, where HSE06 gave 4.2."]}, "notes": ["This functional's exchange is a GGA's, which makes a magnetic insulator's gap far too narrow, or closes it. In our test rev-vdW-DF2 gave NiCl₂ 1.0 eV, where HSE06 gave 4.2."], "caution": "Some of these results are doubtful; see the notes after them.", "structure": {"origin_choice": 2, "cell": {"a": 6.763}, "sites": [["Ta", "8a", 0.125, 0.125, 0.125], ["Co", "16d", 0.5, 0.5, 0.5]], "relaxed_in": "rVV10", "starting_structure": "a measured one from the Crystallography Open Database", "before_relaxation": {"space_group": "Fd-3m", "origin_choice": 2, "cell": {"a": 6.71}, "sites": [["Ta", "8a", 0.125, 0.125, 0.125], ["Co", "16d", 0.5, 0.5, 0.5]]}}, "values": {"volume_Å3_per_atom": 12.89, "density_g_per_cm3": 12.83, "formation_energy_eV_per_atom": -0.238, "band_gap_eV": 0.0, "magnetic_order": "ferromagnetic", "net_spin_moment_μB_per_formula_unit": 0.64, "largest_atomic_spin_moment_μB": 0.35}, "measured": ["Measured at an unlisted temperature: a = 6.710 Å (Dopovidi Akademii Nauk Ukrains'koi RSR, Seriya A: Fiziko-Tekhnichni ta Matematichni Nauki, page 852, 1971; COD 1525074). The relaxed volume is 2.4% larger."], "notes_on_the_results": {"notes": ["Relaxed TaCo₂: space group Fd-3m, 6 atoms in the primitive cell, 12.89 Å³ per atom, 12.83 g/cm³", "Neighbours: Ta has 12 Co at 2.80 Å and 4 Ta at 2.93 Å. Co has 6 Co at 2.39 Å and 6 Ta at 2.80 Å [icosahedron].", "Formation energy: −0.238 eV per atom, from bcc Ta (space group Im-3m) and ferromagnetic hcp Co (space group P6_3/mmc).", "Magnetism: ferromagnetic, with a net moment of 0.64 μB per formula unit (μ₀M = 0.194 T). The moments within atomic spheres, whose radii are about 0.4 of each atom's shortest bond and so grow with it, are Ta −0.03, Co 0.35 μB. DFT often gives a metal weak moments that the real one lacks, so these may not be real.", "This is the lowest state found from seven collinear starts. On the structure relaxed from parallel spins, rougher runs with fewer k-points give the states these energies in meV per Co: parallel, 0; no moments, +4.8. With the full k-points, and relaxed only where that promised a gain, the best other state lies 6.3 meV per Co higher.", "Band gap (rVV10): none, so it is a metal. The density of states at the Fermi level, averaged over about 0.1 eV, is 1.37 per eV per atom. Its spin polarisation is 30%, in favour of the minority spin."]}, "run_times": {"this_calculation": ["VASP, rVV10 single point, 12 runs: from 36 s (6 atoms, 7×7×7 k-mesh, light settings) to 6.7 min (12 atoms, 256 k-points, spin-polarised, light settings) on 16 vCPUs, summing to 29 min.", "The learned potential PET-OMat, finite-difference Hessian to precondition DFT's relaxation (6 atoms): 9 s on 4 vCPUs (Intel Xeon).", "VASP, rVV10 relaxation (6 atoms, 7×7×7 k-mesh, spin-polarised, 3 steps): 5.7 min on 16 vCPUs (Intel Xeon).", "VASP, rVV10 single point with band energies (6 atoms, 9×9×9 k-mesh, bands at 68 k-points, spin-polarised): 2.2 min on 16 vCPUs (AMD EPYC).", "Together these used 9.9 vCPU-hours."]}}